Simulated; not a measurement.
{"formula": "Ca4GdO(BO3)3", "space_group": "Cm", "property": "dielectric response", "method": {"name": "r²SCAN finite displacements for the vibrations and the Born charges, by forces and Berry phases, and HSE06 perturbation theory for the electronic permittivity, at 0 K, in its magnetic order and averaged over that order's domains", "program": "dft", "known_error": "In our tests of this method on magnetic insulators in which HSE06 gave a value, most of them with a U, the electronic permittivity was typically 5% from the measured one (12 crystals, whose mean errors reached 10%), and the static one typically 7% (15, many measured at room temperature, whose mean errors reached 21%)."}, "notes": ["Perturbation theory here doesn't take r²SCAN with spin, so the electronic permittivity is HSE06's, on the same structure.", "The indices and the reflectance, at normal incidence, hold well below the gap and above the vibrations, and the polarisability is by Clausius and Mossotti's relation. A single permittivity is a mean over directions, and the single index and the reflectance follow from the mean electronic permittivity. The principal indices are listed lowest first, and the birefringence is their spread.", "Tensors have x along a and y in the plane of a and b, and a Born tensor is that of the atom at its site's listed position, with a row for each direction of the field. An element's sites are numbered in the structure's order.", "The listed frequencies are harmonic, at Γ and transverse, with each degenerate set given once. Stability away from Γ wasn't calculated.", "The static permittivity is for a cell that keeps its shape, so it leaves out any part from a piezoelectric strain.", "The remaining notes are on the crystal's structure and ground state.", "The gap in r²SCAN is typically 20 to 30% too narrow, by our tests.", "r²SCAN can choose the wrong magnetic order, or give one to a crystal that really has none."], "structure": {"cell": {"a": 8.077, "b": 15.998, "c": 3.552, "beta": 101.28}, "sites": [["Ca", "4b", 0, 0.1127, 0], ["Ca", "4b", 0.1227, 0.3175, 0.3293], ["Gd", "2a", 0.3592, 0, 0.6728], ["B", "2a", 0.7341, 0, 0.3733], ["B", "4b", 0.3093, 0.1944, 0.7549], ["O", "2a", 0.1855, 0, 0.0924], ["O", "2a", 0.5599, 0, 0.2765], ["O", "4b", 0.1521, 0.1718, 0.5572], ["O", "4b", 0.3201, 0.4253, 0.4214], ["O", "4b", 0.3279, 0.269, 0.9502], ["O", "4b", 0.4472, 0.1429, 0.7527]], "relaxed_in": "r²SCAN", "starting_structure": "a measured one from the Crystallography Open Database"}, "values": {"static_permittivity": 10.4, "electronic_permittivity": 2.92, "ionic_permittivity": 7.43, "refractive_index": 1.71, "principal_refractive_indices": [1.69, 1.716, 1.724], "birefringence": 0.034, "reflectance_below_the_gap": 0.069, "electronic_polarisability_Å3_per_formula_unit": 21.0, "static_permittivity_tensor": [[8.88, 0, 0.84], [0, 11.9, 0], [0.84, 0, 10.3]], "electronic_permittivity_tensor": [[2.95, 0, 0.05], [0, 2.95, 0], [0.05, 0, 2.88]], "born_charges_e": [{"site": "Ca1", "mean": 2.44, "tensor": [[2.54, -0.15, 0.05], [-0.12, 2.35, -0.02], [0.06, -0.05, 2.42]]}, {"site": "Ca2", "mean": 2.38, "tensor": [[2.38, -0.13, 0.02], [-0.12, 2.42, -0.08], [0.02, -0.05, 2.36]]}, {"site": "Gd", "mean": 3.75, "tensor": [[3.29, 0, -0.31], [0, 3.56, 0], [-0.26, 0, 4.4]]}, {"site": "B1", "mean": 2.11, "tensor": [[2.94, 0, 0.62], [0, 2.83, 0], [0.55, 0, 0.55]]}, {"site": "B2", "mean": 1.94, "tensor": [[2.29, -0.38, 0.53], [-0.44, 2.24, 0.79], [0.54, 0.78, 1.29]]}, {"site": "O1", "mean": -2.36, "tensor": [[-2.36, 0, 0.12], [0, -1.85, 0], [0.1, 0, -2.86]]}, {"site": "O2", "mean": -2.05, "tensor": [[-2.91, 0, -0.24], [0, -1.42, 0], [-0.2, 0, -1.81]]}, {"site": "O3", "mean": -1.85, "tensor": [[-2.04, -0.21, -0.45], [-0.2, -1.74, -0.13], [-0.44, -0.14, -1.78]]}, {"site": "O4", "mean": -1.88, "tensor": [[-1.99, 0.43, -0.15], [0.39, -2.31, 0.11], [-0.14, 0.09, -1.36]]}, {"site": "O5", "mean": -1.87, "tensor": [[-1.63, 0.01, -0.1], [0.02, -2.32, -0.49], [-0.09, -0.5, -1.65]]}, {"site": "O6", "mean": -1.88, "tensor": [[-2.04, 0.28, 0], [0.27, -2.18, -0.19], [-0.04, -0.12, -1.41]]}], "infrared_active_frequencies_cm-1": [42, 94, 107, 111, 126, 129, 140, 151, 162, 174, 197, 211, 234, 242, 244, 245, 249, 257, 269, 279, 290, 292, 295, 297, 300, 303, 310, 318, 327, 334, 370, 377, 456, 588, 595, 600, 607, 619, 628, 737, 746, 748, 936, 938, 948, 1227, 1257, 1267, 1289, 1309, 1352], "permittivity_that_each_adds": [0.02, 0.35, 0.0, 0.26, 0.07, 1.16, 0.0, 0.09, 0.11, 0.42, 0.19, 0.24, 0.28, 0.45, 0.15, 0.03, 0.57, 0.07, 0.02, 0.28, 0.19, 0.09, 0.28, 0.12, 0.08, 0.05, 0.0, 0.74, 0.28, 0.05, 0.23, 0.03, 0.09, 0.01, 0.0, 0.0, 0.01, 0.0, 0.01, 0.02, 0.0, 0.04, 0.0, 0.0, 0.0, 0.11, 0.15, 0.09, 0.0, 0.0, 0.0], "other_optical_frequencies_cm-1": [], "highest_polar_longitudinal_frequency_cm-1": 1363}, "measured": ["Measured: size of the birefringence 0.033 (single crystal, at 1064 nm).", "Measured: static permittivity 9.4 (along a, capacitance at 100 kHz).", "Measured: static permittivity 14 (along b, free permittivity ε22).", "Measured: static permittivity 10.5 (along a, free permittivity ε11)."], "ground_state": {"method": "r²SCAN", "program": "dft", "energy_above_hull_meV_per_atom": 0, "magnetic_order": "antiferromagnetic"}, "notes_on_the_results": {"notes": ["Of the 7.43 that the ions add to the mean permittivity, 1.16 comes from the vibration at 129 cm⁻¹ (kinetic energy 51% O and 38% Ca) and 0.74 from that at 318 cm⁻¹ (56% O and 37% Ca). The lowest vibration that adds 0.1 or more is at 94 cm⁻¹ (54% Gd, 25% O and 18% Ca), and adds 0.35. The polar vibrations' mean frequency, weighted by what each adds and taken over inverse squares, is 184 cm⁻¹. That leaves out those under 94 cm⁻¹, which together add only 0.02.", "The lowest optical vibration's kinetic energy is 49% O, 29% Ca and 22% Gd, and the highest one's 70% B and 29% O.", "For comparison, the crystal was relaxed again and calculated wholly in PBEsol. Its volume there is 1.3% smaller. Its gap on the k-mesh is then 3.57 eV. That gives a mean electronic permittivity of 3.31 and a static one of 11.4, with the lowest vibration at 38 cm⁻¹. That relaxation, and any run in PBEsol with phonons or Berry phases, count in this record's times, but not in its values."]}, "run_times": {"this_property": ["r²SCAN finite-difference Γ-point phonons with their ground state (36 atoms, 36 k-points, spin-polarised): 33 min on 16 vCPUs (AMD EPYC).", "r²SCAN single point with Berry-phase polarisation, 109 runs (36 atoms, 36 k-points, spin-polarised): 27 to 92 s each on 16 vCPUs, summing to 71 min.", "HSE06 single point (36 atoms, 8 k-points, spin-polarised): 52 s on 16 vCPUs (AMD EPYC).", "HSE06 DFPT permittivity and Born charges with their ground state (36 atoms, 8 k-points, further k-points of its own for the field's response, spin-polarised): 6.7 min on 32 vCPUs (AMD EPYC).", "PBEsol single point, 2 runs (36 atoms, spin-polarised): 24 s (36 k-points) and 67 s (96 k-points) on 16 vCPUs (AMD EPYC).", "PBEsol relaxation (36 atoms, 36 k-points, spin-polarised, 5 steps): 38 s on 16 vCPUs (AMD EPYC).", "PBEsol single point with band energies, 2 runs (36 atoms, 96 k-points, spin-polarised): 97 s (bands at 29 k-points) and 2.3 min (bands at 117 k-points) on 16 vCPUs (AMD EPYC).", "PBEsol DFPT Γ-point phonons, permittivity and Born charges with their ground state (36 atoms, 36 k-points, further k-points of its own for the field's response, spin-polarised): 17 min on 16 vCPUs (AMD EPYC).", "Together these used 38 vCPU-hours."]}}